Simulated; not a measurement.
{"formula": "YPt4Ag", "space_group": "F-43m", "property": "Bader charges", "method": {"name": "r²SCAN, with Bader's analysis of the density", "program": "our DFT code", "known_error": "In our tests on over 100 crystals, our DFT code's and VASP's mean charges of an element differed by 0.01 e in the median, and by about 0.3 e at most, in perchlorates, where our DFT code's match a calculation with all the electrons."}, "notes": ["A Bader charge is not an oxidation state: in a salt it's usually smaller, and in an alloy it also counts how the atoms share the space.", "Our own script averages the atoms' charges, and gives any maximum of the density on a bond between two like atoms of a non-metal or metalloid to those atoms.", "Electrons between the atoms, as in an electride, count as an atom's unless the density has a maximum there.", "The values leave out spin–orbit coupling."], "values": {"mean_charges_e": {"Y": 1.89, "Pt": -0.5, "Ag": 0.13}, "mean_basin_volumes_Å3": {"Y": 14.0, "Pt": 18.7, "Ag": 17.8}}, "structure": {"cell": {"a": 7.523}, "sites": [["Y", "4a", 0, 0, 0], ["Pt", "16e", 0.6245, 0.6245, 0.6245], ["Ag", "4c", 0.25, 0.25, 0.25]], "relaxed_in": "r²SCAN", "starting_structure": "a calculated one from the Alexandria database"}, "ground_state": {"method": "r²SCAN", "program": "our DFT code", "energy_above_hull_meV_per_atom": 0, "magnetic_order": "none"}, "run_times": {"this_property": ["Our DFT code, r²SCAN single point with Bader charges (6 atoms, 1,024 k-points): 13 s on 4 vCPUs (AMD EPYC)."]}}